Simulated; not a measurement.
{"formula": "Ag5In", "space_group": "Cmmm", "property": "relaxed structure and formation energy", "method": {"name": "r²SCAN", "program": "dft", "known_error": "On alloys and other crystals with few anions or none in our tests, it missed measured formation enthalpies by 0.05 eV per atom and volumes by 1.5% on average. Its competing phases and elements may have used any of our builds. Put on one zero, their energies agreed within 0.13 meV per atom in nine of ten, but about one magnetic run in fifty ended in another state."}, "notes": ["A learned potential took the relaxation's first steps, and DFT finished it. No distortion of lower symmetry was looked for, except any that an order of spins or orbitals brings, so the crystal may be unstable against one.", "The hull is built from a list of measured and predicted phases of these elements, in the same method. Most of those were relaxed by a learned potential and then loosely by DFT, which in a few left the potential's cell as it was.", "In our tests the cohesive energies of 22 transition metals missed by 0.4 eV per atom on average, and a compound carries its elements' errors in proportion.", "The states at the Fermi level are averaged over about 0.1 eV.", "A label such as Ag1 counts that element's sites, in the structure's order.", "The formation energy is relative to fcc Ag and tetragonal In."], "values": {"formation_energy_eV_per_atom": -0.033, "energy_above_hull_meV_per_atom": 7, "cohesive_energy_eV_per_atom": 2.82, "band_gap_eV": 0.0, "states_at_fermi_level_per_eV_per_atom": 0.28, "unenhanced_sommerfeld_coefficient_mJ_per_K2_per_mol_of_atoms": 0.65, "density_g_per_cm3": 10.06, "volume_Å3_per_atom": 18.0, "magnetic_order": "none", "dimensions_of_bonding": 3, "is_polar": false, "nearest_neighbours_Å": {"Ag–Ag": 2.87, "Ag–In": 2.93}, "neighbours": {"Ag1": "8 Ag (4 at 2.94 and 4 at 2.97 Å) and 4 In at 2.95 Å [cuboctahedron]", "Ag2": "10 Ag at 2.87 to 2.95 Å and 2 In at 2.98 Å [cuboctahedron]", "Ag3": "10 Ag at 2.89 to 2.97 Å and 2 In at 2.93 Å [cuboctahedron]", "In": "12 Ag (4 at 2.93, 4 at 2.95 and 4 at 2.98 Å) [cuboctahedron]"}, "lowest_mixture_of_other_formulas": [{"formula": "Ag7In", "space_group": "Fm-3m", "share_of_atoms": 0.667, "formation_energy_eV_per_atom": -0.032, "structure_is_from": "Alexandria"}, {"formula": "Ag3In", "space_group": "Pmmn", "share_of_atoms": 0.333, "formation_energy_eV_per_atom": -0.054, "structure_is_by_analogy": true}], "energy_above_that_mixture_meV_per_atom": 7}, "structure": {"cell": {"a": 4.119, "b": 12.396, "c": 4.232}, "sites": [["Ag", "2a", 0, 0, 0], ["Ag", "4i", 0, 0.3309, 0], ["Ag", "4j", 0, 0.1681, 0.5], ["In", "2c", 0.5, 0, 0.5]], "relaxed_in": "r²SCAN", "before_relaxation": {"source": "a calculated one from the Alexandria database", "space_group": "Cmmm", "cell": {"a": 4.27, "b": 12.402, "c": 4.215}, "sites": [["Ag", "2a", 0, 0, 0], ["Ag", "4i", 0, 0.3307, 0], ["Ag", "4j", 0, 0.1678, 0.5], ["In", "2c", 0.5, 0, 0.5]]}}, "notes_on_the_results": {"notes": ["Another structure of this formula, one from Alexandria in space group C2/m, lies 7 meV per atom below the crystal. That structure has a formation energy of −0.040 eV per atom and 18.0 Å³ per atom, and is listed with 6 atoms in its primitive cell. On its own mesh of k-points, that structure's gap is zero in r²SCAN.", "No lower state came from starting with parallel spins."]}, "run_times": {"relaxation_and_ground_state": ["The learned potential PET-MAD, first guess at the structure, which DFT may not use (6 atoms): 11 s on 4 vCPUs (AMD EPYC).", "r²SCAN single point, 5 runs (6 atoms): from 10 s (288 k-points, light settings) to 23 s (768 k-points) on 4 vCPUs (Intel Xeon), summing to 87 s.", "r²SCAN relaxation (6 atoms, 324 k-points, 8 steps): 30 s on 4 vCPUs (Intel Xeon).", "r²SCAN relaxation (6 atoms, 768 k-points, 6 steps): 12 s on 16 vCPUs (Intel Xeon).", "r²SCAN single point with band energies (6 atoms, 400 k-points, bands at 318 k-points): 13 s on 16 vCPUs (Intel Xeon).", "Together these used 15 vCPU-minutes."]}}